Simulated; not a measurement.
{"formula": "KNaS3", "space_group": "Cmc2_1", "property": "effective masses", "method": {"name": "r²SCAN+rVV10 without spin–orbit coupling or phonons, as the bare bands' conductivity masses, averaged over each edge's carriers at 300 K", "program": "The DFT code and BoltzTraP2 26.3.1", "known_error": "We have no test on bands as narrow as its holes', whose masses depend strongly on the functional, and whose real carriers often hop as small polarons, while in our tests the electrons' masses of 12 semiconductors were 8% off HSE06's."}, "notes": ["A carrier's mass is the harmonic mean over directions.", "The distance to the next band is the least at one k-point, among the states within 0.1 eV of the edge.", "Coordinates of k are in the reciprocal axes of the conventional cell.", "The remaining notes are on the crystal's structure and ground state.", "The gap in r²SCAN+rVV10 is typically 20 to 30% too narrow, by our tests."], "values": {"electron_mass_mₑ": 0.58, "electron_masses_by_direction_mₑ": {"along a": 0.29, "along c": 0.61, "along b": 10}, "electron_density_of_states_mass_mₑ": 1.1, "effective_density_of_conduction_states_at_300_K_per_cm3": 3.1e+19, "conduction_bottom_at": "zone-boundary point k = (0, 1, 0)", "distance_to_the_next_conduction_band_eV": 1.05, "hole_mass_mₑ": 4.6, "hole_masses_by_direction_mₑ": {"along a": 3.3, "along c": 3.4, "along b": 18}, "hole_density_of_states_mass_mₑ": 6.3, "effective_density_of_valence_states_at_300_K_per_cm3": 4e+20, "valence_top_at": "near k = (0.62, 0, 0)", "distance_to_the_next_valence_band_eV": 0.03}, "structure": {"cell": {"a": 7.156, "b": 8.862, "c": 7.796}, "sites": [["K", "4a", 0, 0.0713, 0], ["Na", "4a", 0, 0.4061, 0.3006], ["S", "4a", 0, 0.2866, 0.6603], ["S", "8b", 0.2332, 0.3317, 0.8133]], "relaxed_in": "r²SCAN+rVV10", "starting_structure": "a calculated one, made by putting other elements into a structure from the Materials Project or the Crystallography Open Database and relaxing it with the learned potential PET-OMat"}, "ground_state": {"method": "r²SCAN+rVV10", "program": "dft", "energy_above_hull_meV_per_atom": 13, "magnetic_order": "none"}, "run_times": {"this_property": ["r²SCAN+rVV10 single point with band energies (10 atoms, 45 k-points, bands at 50 k-points): 12 s on 4 vCPUs (AMD EPYC).", "r²SCAN+rVV10 single point with band energies, 5 runs (10 atoms, 45 k-points): from 6 s (bands at 282 k-points) to 17 s (bands at 320 k-points) on 16 vCPUs, summing to 69 s.", "BoltzTraP2, band interpolation and Boltzmann transport (10 atoms, 3 bands, 701 irreducible k-points): 25 s on 4 vCPUs (AMD EPYC).", "Together these used 21 vCPU-minutes."]}}